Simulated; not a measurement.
{"material": "amorphous Zn₆₂Ga₁₇Si₁₂In₉ oxide", "nominal_atomic_percent": {"Ga": 7.56, "In": 4.0, "O": 55.56, "Si": 5.33, "Zn": 27.56}, "how_its_cells_were_made": "The learned potential PET-MAD-S 1.6 cooled 6 melts of about 100 atoms (starting temperature 2400 to 3000 K) at 54 to 65 K/ps, with its pressure corrected to DFT's, to 45% of their starting temperature, and then to 300 K in a few ps. VASP, in r²SCAN+rVV10 without spin, then relaxed each glass's atoms and volume at 0 K. Springs kept the hot anions from pairing. So fast a quench leaves more disorder than a real glass has, and the composition may really crystallise or unmix.", "cell": "Number 5 of 6. One cell's values scatter about the glass's.", "atoms_in_the_cell": {"Ga": 8, "In": 4, "O": 56, "Si": 5, "Zn": 28}, "structure": {"method": "A learned potential's quench, last relaxed in r²SCAN+rVV10 by our DFT code.", "cubic_cell_side_angstrom": 10.706, "positions_angstrom": {"Ga": [[1.93, 3.0, 1.86], [2.82, 8.45, 2.18], [4.09, 0.33, 1.35], [1.3, 0.23, 3.22], [8.15, 4.8, 2.16], [4.32, 5.43, 9.1], [4.11, 8.26, 10.04], [6.87, 10.29, 0.68]], "In": [[5.71, 9.4, 4.04], [8.73, 1.24, 9.11], [8.83, 9.59, 3.15], [6.88, 1.76, 2.69]], "O": [[6.47, 7.26, 4.29], [5.26, 9.28, 0.34], [9.36, 5.57, 0.99], [1.71, 0.08, 7.47], [9.31, 4.06, 6.86], [1.56, 8.88, 9.14], [4.16, 1.7, 8.2], [1.62, 8.29, 6.56], [7.15, 7.95, 7.6], [4.69, 3.89, 9.95], [0.89, 2.9, 7.84], [6.9, 9.22, 2.29], [4.45, 7.08, 2.51], [5.27, 6.78, 9.94], [4.72, 5.12, 4.15], [2.51, 5.82, 8.98], [4.35, 9.04, 8.42], [5.76, 1.07, 1.05], [1.85, 4.41, 3.02], [1.49, 9.78, 1.85], [8.93, 4.87, 3.78], [6.76, 2.12, 9.12], [6.3, 0.47, 7.19], [2.76, 7.74, 0.47], [3.27, 1.79, 2.33], [4.01, 9.78, 2.72], [7.07, 5.43, 5.96], [3.07, 0.49, 10.49], [4.64, 8.61, 5.61], [2.13, 7.63, 3.74], [8.11, 2.16, 4.42], [2.4, 0.3, 4.72], [6.02, 3.08, 6.81], [6.59, 5.84, 2.15], [10.06, 9.25, 7.78], [9.44, 2.81, 10.26], [8.41, 0.54, 1.77], [9.28, 1.48, 7.14], [3.22, 2.94, 5.49], [1.89, 3.29, 0.07], [7.91, 7.65, 0.22], [7.65, 10.15, 9.67], [9.66, 7.19, 5.73], [4.47, 5.77, 7.19], [1.3, 5.63, 5.89], [10.39, 10.53, 4.07], [10.43, 7.9, 0.17], [5.7, 0.89, 4.2], [0.5, 1.86, 2.44], [9.29, 7.63, 2.62], [7.45, 4.99, 9.36], [7.36, 3.34, 1.49], [0.31, 2.57, 5.42], [10.6, 5.72, 8.93], [10.28, 0.19, 10.24], [7.78, 9.68, 5.03]], "Si": [[10.29, 2.74, 6.9], [5.58, 6.25, 3.36], [0.99, 9.33, 7.69], [5.75, 1.86, 7.86], [9.27, 7.2, 1.05]], "Zn": [[9.94, 1.75, 4.05], [1.32, 10.21, 10.67], [1.62, 4.0, 4.91], [1.22, 4.23, 9.23], [3.37, 10.65, 8.56], [8.66, 8.72, 6.51], [0.65, 7.29, 4.87], [1.24, 7.06, 9.95], [2.09, 1.65, 6.43], [10.31, 5.8, 7.02], [6.23, 9.54, 8.26], [3.89, 1.59, 4.2], [9.45, 9.18, 9.73], [3.43, 2.42, 9.98], [9.94, 1.57, 0.94], [7.36, 0.81, 5.63], [2.59, 6.48, 7.08], [6.1, 7.62, 1.17], [7.15, 6.9, 9.24], [5.78, 7.11, 6.33], [7.28, 4.46, 7.58], [6.5, 3.53, 10.49], [2.96, 5.88, 3.31], [8.27, 6.53, 4.58], [8.04, 3.91, 5.19], [4.69, 4.22, 5.91], [9.31, 4.66, 9.92], [2.9, 9.21, 5.3]]}}, "density": {"method": "The volume that VASP's r²SCAN+rVV10 gave after the learned potential's quench.", "known_error": "It was 4% from the measured density (root mean square) in 45 oxide glasses and dense films.", "g_per_cm3": 5.26}, "thermal_conductivity": {"method": "Calculated by the harmonic theory of Allen and Feldman, in r²SCAN+rVV10 without spin, by our plane-wave PAW DFT code. That relaxed the cell's atoms again at its volume, to 0.003 eV/Å, and found its force constants by perturbation theory, at 500 eV and Γ. They were interpolated to 4×4×4 wavevectors, with the long-ranged forces of the Born charges. A mode's diffusivity sums its couplings to the others by the heat flux, and we gave that sum's delta function a Gaussian's standard deviation of 1 meV, which is four spacings of the lower half of the modes. The modes have Bose–Einstein statistics, and the structure is frozen at every temperature. Anharmonicity, the long free paths of sound waves, any electrons' heat and a film's interfaces are left out.", "known_error": "It usually reads low, and it failed its check on films. For about 55 bulk oxide glasses at room temperature, it gave a median 0.8 of the measured value, and 0.65 to 1.1 for eight in ten. About a quarter of those were measured as diffusivities, which we multiplied by our own heat capacities. For 19 oxide and nitride films the median was 0.8 too, but that range was 0.5 to 1.6, and it predicted the changes between one laboratory's films no better than assuming none. In–Zn and In–Ga–Zn oxides read 0.45 to 0.75, and no oxide of Hf or Zr could be checked. Other temperatures are nearly unchecked, and the cold values can be much lower still, as Si₃N₄'s was at 100 K.", "at_300_k_w_per_m_k": 0.695, "along_x_y_and_z_at_300_k_w_per_m_k": [0.714, 0.699, 0.673], "by_temperature_w_per_m_k": {"100 K": 0.423, "150 K": 0.538, "200 K": 0.612, "250 K": 0.661, "300 K": 0.695, "400 K": 0.737, "500 K": 0.759, "600 K": 0.773}}, "dielectric_response": {"method": "Perturbation theory in r²SCAN+rVV10 by our DFT code, on a shifted 2×2×2 mesh, with the ions' part from the harmonic modes at Γ. One soft mode can dominate that part in a cell.", "known_error": "These weren't themselves checked against measurements. In 356 oxide cells both constants were a median 2% above those of a method in VASP, whose static constant erred by about 25% against measured oxides. That one was 1.6 to 1.8 times too high for five of nine films with much La or Zr, and only 0.4 to 0.6 of the four highest measured constants, those of Nb₂O₅, SrTa₂O₆, LaLuO₃ and a bismuth borate.", "electronic_dielectric_constant": 3.71, "static_dielectric_constant": 12.5, "mean_born_charges_e": {"Ga": 2.83, "In": 3.05, "O": -1.96, "Si": 3.12, "Zn": 2.12}}, "run_times": ["r²SCAN+rVV10 relaxation, perturbation theory with a field and Allen–Feldman sums in our DFT code (101 atoms): 609 s on 16 vCPUs (AMD EPYC)."]}